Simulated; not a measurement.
{"film": "Ru", "face": "Ru(0001)", "precursor": "Ru(CH2CHCHCH2)(CO)3", "co_reactants": ["O2", "CH3OH"], "about": "A calculated cycle of thermal atomic layer deposition (ALD), in growth on one face of the film itself, so it says nothing of nucleation on another material. Its values are calculated, and use a measurement only where they say so. The precursor and the process may never have been tried, and volatility wasn't calculated. * marks an adsorbed species, (g) a gas and (s) a solid. Formulas show which atoms are joined, and no multiple bonds.", "caveat": "In rev-vdW-DF2's tests of this slab with Cl, CO and an adatom, a finer k-mesh than the energies' moved an energy of adsorption by up to 0.01 eV (0.5%), a wider cell (where the site was the same) by 0.01 eV (0.6%), and more held layers by 0.07 eV (3.3%), where the percentages are of those energies' mean size.", "series": ["Thermal ALD on Ru(0001) with O2 and then CH3OH, in which the metal's precursor changes", "Thermal ALD on Ru(0001) from Ru(CH2CHCHCH2)(CO)3, in which the co-reactant changes", "Thermal ALD from Ru(CH2CHCHCH2)(CO)3 and O2 and then CH3OH, in which the film or its face changes"], "conditions": "Ru(CH2CHCHCH2)(CO)3 at 10 Pa for 2 s, then O2 at 100 Pa for 10 s, then CH3OH at 100 Pa for 10 s, each followed by 5 s in vacuum.", "method": {"slab": "The slab was cut from the crystal at rev-vdW-DF2's lattice (a = 2.711, c = 4.276 Å), and is 6.4 Å thick, with its lowest 50% of atoms held.", "dft": "Plane-wave PAW DFT in our DFT code. Each adsorbed fragment and each step was calculated alone on a slab about 11 to 14 Å wide. Learned potentials proposed poses and paths, and rev-vdW-DF2 gave the structures and the adsorbates' harmonic vibrations. r²SCAN+rVV10, optB88-vdW and RPBE are single points on those. optB88-vdW is close kin to rev-vdW-DF2, so their agreement shows little. RPBE has no dispersion, and can leave a molecule unbound on those structures, which acts as a false barrier to its landing, so its kinetics means little for bulky precursors.", "network": "The steps were listed by rule: the loss of each ligand, the scissions of small fragments, chosen transfers of H and of ligands, and the ways to volatile products. A step outside that list may be faster. A metal complex or silane that any of our cycles doses is taken only in the pose in which it lands, even where a step makes it on the face. Some have a form that is lower by 0.2 to about 2 eV, so such a step can be far too slow. A larger ligand breaks down only by the one or two routes that a rough search with the learned potential PET-MAD found easiest, and takes H in one order. That choice matters: for one Ru precursor, adding other cycles' carbon fragments cut the growth 7 to 600 times, and the precursor's own deposition thousands of times.", "rates": "Harmonic transition-state theory, on the adsorbates' own modes less a saddle's lowest, with those under 50 cm⁻¹ raised to that, and ideal gases with their full entropy. There's no tunnelling, and equivalent paths count once. Diffusion and a molecule's landing in its adsorbed state are assumed to have no barrier. An atom joins or leaves a solid, with no barrier, as a bare adatom. On a flat face a lone one usually lies well above the solid, so the last ligand may leave more easily at a real step or island. A metal atom can also do so with one of the face's O, as at a kink, and in a further run with one halogen. Either can give etching, which may or may not be real. Where DFT's layers of a compound film's own elements, or of Al or Zn, gather into islands, atoms also pass straight between those and the solids, which can speed etching as well as growth, though a step's values are a lone adatom's. Other atoms first have to leave theirs.", "simulation": "Our own mean-field rate equations, with 15 sites a nm² and nothing fitted to measurements, ran from the clean face for up to 100 cycles. Residues can go on building up for thousands, so even a growth that isn't marked as still changing may later fall, or stop. By-products never return, one with a metal, Si or B but no C or H leaves no faster than its vapour pressure in that functional allows (where it isn't also a reactant, and the calculated solids and 100 Pa of O2 can make it up; RPBE's is often many powers of ten above the others', and can give false etching), and the face keeps its structure. In a cycle, residues stay on top and block the face, and a solid that their chemical potentials favour is only noted. The precursor was also run by itself, on the steps that all its cycles on this face share, and once more with its metal's carbides, nitrides, oxides and phosphides free to grow and one atomic layer of the film within reach. Any carbon of its own can also become graphite, with no barrier, in a third such run, and in no other. In those three its own O, and its N except on a nitride, are crowded as its other fragments are. No other solid has a surface of its own, so the model can miss the growth of an oxide that ends a real window. The cycles ended sooner only where they repeated exactly, or were very slow to integrate. Any others are marked as still changing if their deposit varied by over 5% plus 0.005 atoms a nm² in the last 30, unless they swing. A swing's mean can depend on the time steps. Bare foreign adatoms that are under 1e-20 a site name no solid, unless the face also holds islands of them, or bare carbon chains.", "crowding": "A fragment's binding weakens as in DFT's layers of it, or of one with the same two or more atoms other than H, and steeply beyond the densest, which a small cell can make too sharp for a large ligand. Any other, and NH3, is raised by the layer's spreading pressure times its van der Waals footprint, and if it's volatile by at most its binding. Any attraction in DFT's layers is left out, unless single atoms gather into islands. A gas with a calculated vapour pressure counts as volatile above 1e-4 Pa, a sharp switch that can itself start or stop the growth. Only this cycle's own layers lend their curves, so another cycle on this face may crowd the same fragment differently. A molecule that may lie on top of the layer takes almost no room, so one that evaporates slowly can pile up past a layer. A metal complex's saddle is raised as its reactants are, and any other by the mean of its two sides. There are no hydrogen bonds between unlike species, so NH3 and H2O are hindered too much. In 5678 of our rev-vdW-DF2 calculations of a fragment or a saddle in a layer of another, made after this rule was chosen, the mean rise was 0.52 eV, and 0.80 eV by this rule, whose mean error was 0.50 eV (77% of the rises' mean size). 40% of those layers were of O, CO, Cl or F, and 75% on pure metals. A full layer can jam, since a step's products need their whole size in it, which can give a false lack of growth. Growth can be very sensitive to those sizes: making one residue 7% smaller cut one cycle's a hundredfold, and giving fragments that differ only in H their own sizes, in place of one, moved some onsets by over 200 K, in several functionals alike. The model also assumes that H crowds only H, that bare metal atoms crowd only each other, that a co-reactant's own O, N, halogen, Si, B, Al or Zn species crowd only each other (but for O beside a halide or oxide precursor), and that all the rest crowd each other. In DFT's layers those groups do crowd each other. The assumption stands in for a real layer's defects and for reactions on top of it, so the groups' amounts can add up to more than a real face holds. One further run has a single group. Where a layer was calculated in two cells, and its lone fragment binds more strongly in the wider one than in the narrower, that gain is left out, as is any smaller repulsion."}, "checks_against_measurements": ["This model missed our pass mark against published processes (70% of each outcome right, and temperatures within 50 K, better than guessing their median and 75% in order). So did an earlier version, whose cases guided its changes. It ran at its own doses, on flat faces, and is fitted to no case, but wasn't built blind to any. Growth counted, self-limited or not, at any temperature that the paper tried, unless one foreign solid stayed favoured. The figures are rev-vdW-DF2's. Its new cases are too few for a pass. Of 6 processes that grew the metal, it grew it in 3, but all of those are just old cases with one more dose. In 6 that grew an oxide or a nitride, it grew no metal, but nothing else either. For 7 precursors, its temperatures of decomposition were a mean 219 K from the published ones (42% of the absolute temperature; +162 K with its sign), or 120 K (23%; +40 K) if their carbon can become graphite, against 85 K for guessing their median. Many of the published ones are only upper bounds, and one is disputed. On the old cases, which are no test of the changes, it grew the metal in 19 of the 24 that did (RPBE in 4, and rev-vdW-DF2 in 2 if every adsorbate crowds every other), and wrongly in 3 of the 11 that didn't. It was off by 78 K (16%; +58 K) in 18 lowest reported temperatures of growth, against 47 K for guessing, and by 267 K (50%; +255 K) in 8 of decomposition, or 126 K (24%; +37 K) with graphite, against 86 K. Temperatures outside 50 to 650 °C count as those ends, and without graphite 9 of the 15 precursors didn't decompose below 650 °C. Most of the processes that grew the metal burn the ligands of Ru, Rh or Ir, and none confirms the model's growth from a chloride, or of a silicide or an aluminide.", "Against the tabulated enthalpies of 26 whole reactions of 12 precursors (halides, carbonyls and RuO₄), for each molecule of precursor, the mean absolute error was 1.57 eV (47% of the mean size) in rev-vdW-DF2, 1.59 (47%) in r²SCAN+rVV10, 1.94 (57%) in optB88-vdW and 1.76 (52%) in RPBE. Every one was too far uphill in every method, so the methods' spread doesn't show this error. VASP repeated three of them in all but RPBE, and was a further 0.05 to 0.36 eV uphill (2% to 13% of the error). In rev-vdW-DF2, 93 differences between them of over 0.3 eV (5.1 on average) were 15% off, and 95% had the right sign. So rev-vdW-DF2 missed our pass mark (0.5 eV and 15%). For 3 that burn two precursors' ligands, the mean absolute error was 5.53 eV (8.9% of the mean size) in rev-vdW-DF2, 4.46 (7.1%) in r²SCAN+rVV10, 5.67 (9.1%) in optB88-vdW and 4.88 (7.8%) in RPBE. So rev-vdW-DF2 missed our pass mark (the same).", "Against 15 barriers of small molecules on Ru, Rh, Ir and NiAl, derived from measurements (three are those of functionals that match molecular beams, one of them RPBE), the mean absolute error was 0.41 eV (46% of the mean size) in rev-vdW-DF2, 0.50 (55%) in r²SCAN+rVV10, 0.35 (39%) in optB88-vdW and 0.16 (18%) in RPBE. On average rev-vdW-DF2 put the 7 from the gas 0.56 eV (77%) too low, the 5 splittings on the surface 0.29 eV (31%) too low and the 3 recombinations 0.28 eV (22%) too high. In rev-vdW-DF2, 29 differences between them of over 0.2 eV (0.87 on average) were 58% off, and 86% had the right sign. So rev-vdW-DF2 missed our pass mark (0.2 eV and 25%, with differences under 50% off and 85% right in sign). RPBE met it. Trends between faces are barely tested. No measured case had a halogen, a precursor or a large ligand, or was on Mo or a silicide.", "Against 9 binding energies of H, O and small molecules on Ru, Rh and Ir, derived from measurements, the mean absolute error was 0.33 eV (29% of the mean size) in rev-vdW-DF2, 0.49 (43%) in r²SCAN+rVV10, 0.33 (29%) in optB88-vdW and 0.29 (25%) in RPBE. In rev-vdW-DF2, all of them were too strong. RPBE's error is mostly that of NH₃ and two alkanes, which it binds too weakly or not at all. In rev-vdW-DF2, 7 differences between them of over 0.2 eV (0.61 on average) were 25% off, and 100% had the right sign. So rev-vdW-DF2 missed our pass mark (0.2 eV and 25%, with differences under 50% off and 85% right in sign). Trends between faces are barely tested. No measured case had a halogen, a precursor or a large ligand, or was on Mo or a compound."], "this_network": {"fragments": 73, "steps": {"with a saddle": 130, "with no saddle on their lowest proposed path": 3, "with an estimated top": 1}, "layers": 11}, "how_steps_are_given": "Each functional's list is the reaction energy and the barrier (electronic, in eV), and log10 of the rate constant per second at 200, 300 and 400 °C. All are for the bare face, and count from reactants that lie apart, so crowding changes them. A rate is the constant times each reactant's coverage, and a landing's is for one site at its dose's pressure. The bonds and the prefactor are rev-vdW-DF2's, and the prefactor goes with the electronic barrier at 300 °C. The lists of fastest steps rank only scissions, chosen transfers and desorption, and not additions or most other reverse steps, which may be faster.", "cycle": {"simulation": "rev-vdW-DF2's at 250 °C", "outcome": "self-limited growth", "its last cycle's balance for each Ru atom, to two figures, without traces but with side reactions, which an endless supply of gas can make huge": "Ru(CH2CHCHCH2)(CO)3(g) + 12 CH3OH(g) + 5.5 O2(g) → Ru(s) + 7 CO2(g) + 12 CO(g) + 27 H2(g)", "route": "One closed route along that cycle's net flows, for one unit of Ru. Others run beside it, so its net reaction needn't be the balance. On balance this route takes up no CH3OH.", "net": {"reaction": "Ru(CH2CHCHCH2)(CO)3(g) + 4 O2(g) → Ru(s) + 4 CO2(g) + 3 CO(g) + 3 H2(g)", "electronic energy, and free energy at 200, 300 and 400 °C with each gas at 1 bar, in eV": {"rev-vdW-DF2": [-13.47, -17.02, -17.64, -18.26], "r²SCAN+rVV10": [-12.89, -16.44, -17.06, -17.69], "optB88-vdW": [-13.62, -17.17, -17.79, -18.41], "RPBE": [-13.44, -16.99, -17.61, -18.23]}, "agreement": "The functionals agree on the sign at 300 °C, where they differ by up to 0.73 eV, or 4% of its mean size.", "by_other_methods": {"about": "Enthalpy at 298 K, partly from measurement. The gases and the solid's free atoms are in each method, in Gaussians, with rev-vdW-DF2's vibrations. The atoms condense by their elements' measured enthalpies of sublimation (CRC Handbook, 2000), and a compound forms from its elements in rev-vdW-DF2. It has no spin–orbit coupling, whose lowering of a heavy atom would put deposition further downhill. No rate or simulation uses it. Against the tabulated enthalpies of 12 reductions of gaseous halides and oxides by H₂, the mean absolute error was 0.46 eV (20% of the mean size) in ωB97M-V, 0.55 (23%) in ωB97M(2) and 0.35 (15%) in CCSD(T). So ωB97M-V missed our pass mark (0.5 eV and 15%). On the 26 reactions by which the slabs' methods were checked, the mean absolute error was 0.72 eV (21% of the mean size) in ωB97M-V, 0.85 (25%) in ωB97M(2) and 0.32 (9.4%) in CCSD(T). On the 3 that burn ligands, the mean absolute error was 1.68 eV (2.7% of the mean size) in ωB97M-V, 1.68 (2.7%) in ωB97M(2) and 0.32 (2.1%) in CCSD(T) (on the 1 that gave a value). No scored case had Rh or Ir.", "enthalpy_at_25_°C_eV": {"CCSD(T)": -15.54, "ωB97M-V": -15.71, "ωB97M(2)": -14.97}}}, "doses": [{"dose": "Ru(CH2CHCHCH2)(CO)3", "sum": "Ru(CH2CHCHCH2)(CO)3(g) → Ru(s) + 4/3 CCHC* + 3 CO(g) + 7/3 H2(g)", "steps": [{"step": "Ru(CH2CHCHCH2)(CO)3(g) → Ru(CH2CHCHCH2)(CO)3*", "rev-vdW-DF2": [-4.23, 0.0, 3.7, 3.7, 3.6], "r²SCAN+rVV10": [-4.88, 0.0, 3.7, 3.7, 3.6], "optB88-vdW": [-4.0, 0.0, 3.7, 3.7, 3.6], "RPBE": [-1.61, 0.0, 3.7, 3.7, 3.6]}, {"step": "Ru(CH2CHCHCH2)(CO)3* → Ru(CH2CHCHCH)(CO)3* + H*", "rev-vdW-DF2": [-0.32, 0.29, 11.2, 11.6, 11.8], "r²SCAN+rVV10": [-0.36, 0.3, 11.1, 11.5, 11.8], "optB88-vdW": [-0.26, 0.34, 10.7, 11.1, 11.4], "RPBE": [-0.28, 0.33, 10.8, 11.3, 11.6], "bonds_at_the_saddle": "C–H 1.58 Å", "log10_prefactor": 14.1}, {"step": "Ru(CH2CHCHCH)(CO)3* → Ru(CO)3* + CH2CHCHCH*", "rev-vdW-DF2": [-0.12, 0.56, 7.6, 8.8, 9.6], "r²SCAN+rVV10": [-0.13, 0.67, 6.5, 7.8, 8.7], "optB88-vdW": [-0.06, 0.49, 8.3, 9.4, 10.1], "RPBE": [-0.17, 0.18, 11.7, 12.1, 12.4], "bonds_at_the_saddle": "Ru–C 2.83 Å", "log10_prefactor": 13.7}, {"step": "Ru(CO)3* → Ru(CO)2* + CO*", "note": "Its top isn't a converged saddle, but is held where a learned potential's was.", "rev-vdW-DF2": [-0.11, 0.21, 11.0, 11.3, 11.6], "r²SCAN+rVV10": [-0.18, 0.24, 10.7, 11.1, 11.4], "optB88-vdW": [-0.08, 0.23, 10.8, 11.2, 11.5], "RPBE": [-0.05, 0.26, 10.4, 10.9, 11.2], "log10_prefactor": 13.2}, {"step": "CH2CHCHCH* → CHCHCHCH* + H*", "rev-vdW-DF2": [-0.45, 0.32, 10.6, 10.9, 11.2], "r²SCAN+rVV10": [-0.52, 0.28, 11.0, 11.2, 11.4], "optB88-vdW": [-0.28, 0.48, 8.9, 9.5, 10.0], "RPBE": [-0.29, 0.47, 9.0, 9.6, 10.0], "bonds_at_the_saddle": "C–H 1.46 Å", "log10_prefactor": 13.7}, {"step": "Ru(CO)2* → Ru(CO)* + CO*", "rev-vdW-DF2": [0.18, 0.41, 9.1, 9.9, 10.5], "r²SCAN+rVV10": [0.25, 0.51, 8.0, 9.0, 9.7], "optB88-vdW": [0.07, 0.33, 10.0, 10.6, 11.1], "RPBE": [-0.23, 0.13, 12.1, 12.4, 12.6], "bonds_at_the_saddle": "Ru–O 3.27 Å", "log10_prefactor": 13.5}, {"step": "CHCHCHCH* → CHCHCHC* + H*", "rev-vdW-DF2": [-0.36, 0.24, 11.6, 11.9, 12.1], "r²SCAN+rVV10": [-0.41, 0.23, 11.7, 12.0, 12.2], "optB88-vdW": [-0.34, 0.26, 11.3, 11.7, 11.9], "RPBE": [-0.34, 0.25, 11.4, 11.8, 12.0], "bonds_at_the_saddle": "C–H 1.58 Å", "log10_prefactor": 14.0}, {"step": "CHCHCHC* → CHCHC* + CH*", "rev-vdW-DF2": [-0.01, 0.83, 4.5, 6.0, 7.0], "r²SCAN+rVV10": [-0.1, 0.87, 4.0, 5.6, 6.7], "optB88-vdW": [-0.03, 0.85, 4.3, 5.8, 6.9], "RPBE": [0.0, 0.84, 4.3, 5.9, 7.0], "bonds_at_the_saddle": "C–C 1.91 Å", "log10_prefactor": 13.3}, {"step": "CHCHC* → CCHC* + H*", "rev-vdW-DF2": [0.09, 0.65, 7.6, 8.6, 9.3], "r²SCAN+rVV10": [0.06, 0.66, 7.5, 8.5, 9.2], "optB88-vdW": [0.17, 0.73, 6.7, 7.9, 8.7], "RPBE": [0.14, 0.7, 7.0, 8.1, 8.9], "bonds_at_the_saddle": "C–H 1.67 Å", "log10_prefactor": 14.3}, {"step": "Ru(CO)* → Ru* + CO*", "rev-vdW-DF2": [-0.19, 0.27, 10.0, 10.5, 10.9], "r²SCAN+rVV10": [-0.21, 0.27, 9.9, 10.5, 10.8], "optB88-vdW": [-0.22, 0.26, 10.1, 10.5, 10.9], "RPBE": [-0.22, 0.31, 9.6, 10.2, 10.6], "bonds_at_the_saddle": "Ru–C 2.84 Å", "log10_prefactor": 12.9}, {"step": "CO* → CO(g)", "times": "3", "rev-vdW-DF2": [2.03, 2.03, -5.3, -1.7, 0.8], "r²SCAN+rVV10": [2.22, 2.22, -7.3, -3.4, -0.6], "optB88-vdW": [1.99, 1.99, -4.8, -1.3, 1.1], "RPBE": [1.65, 1.65, -1.2, 1.7, 3.7], "log10_prefactor": 16.2}, {"step": "CH* → C* + H*", "times": "1/3", "rev-vdW-DF2": [0.05, 0.84, 5.2, 6.6, 7.6], "r²SCAN+rVV10": [-0.04, 0.82, 5.4, 6.8, 7.8], "optB88-vdW": [0.11, 0.9, 4.6, 6.1, 7.2], "RPBE": [0.12, 0.9, 4.7, 6.2, 7.2], "bonds_at_the_saddle": "C–H 1.62 Å", "log10_prefactor": 14.1}, {"step": "2 CH* → C2H2*", "times": "1/3", "rev-vdW-DF2": [0.42, 1.22, -0.2, 2.1, 3.7], "r²SCAN+rVV10": [0.53, 1.34, -1.6, 1.0, 2.7], "optB88-vdW": [0.45, 1.23, -0.4, 2.0, 3.6], "RPBE": [0.38, 1.17, 0.3, 2.5, 4.1], "bonds_at_the_saddle": "C–C 2.09 Å", "log10_prefactor": 12.8}, {"step": "C2H2* → CHC* + H*", "times": "1/3", "rev-vdW-DF2": [-0.07, 0.68, 7.3, 8.3, 9.1], "r²SCAN+rVV10": [-0.15, 0.65, 7.6, 8.6, 9.4], "optB88-vdW": [-0.02, 0.73, 6.7, 7.9, 8.8], "RPBE": [-0.01, 0.74, 6.6, 7.8, 8.7], "bonds_at_the_saddle": "C–H 1.59 Å", "log10_prefactor": 14.3}, {"step": "CHC* + C* → CCHC*", "times": "1/3", "rev-vdW-DF2": [0.33, 1.23, 0.0, 2.3, 3.9], "r²SCAN+rVV10": [0.47, 1.34, -1.1, 1.4, 3.1], "optB88-vdW": [0.3, 1.25, -0.1, 2.2, 3.8], "RPBE": [0.27, 1.23, 0.1, 2.3, 3.9], "bonds_at_the_saddle": "C–C 1.90 Å", "log10_prefactor": 13.1}, {"step": "2 H* → H2*, with no saddle by assumption", "times": "7/3", "note": "Many starts of H2* fell apart as they relaxed on the learned potential PET-MAD, so the simulation lets it split and rejoin with no saddle, beside any path that has one. DFT didn't test that.", "reaction_energy_eV": {"rev-vdW-DF2": 0.71, "r²SCAN+rVV10": 0.77, "optB88-vdW": 0.67, "RPBE": 0.66}}, {"step": "H2* → H2(g)", "times": "7/3", "rev-vdW-DF2": [0.52, 0.52, 9.1, 9.9, 10.5], "r²SCAN+rVV10": [0.69, 0.69, 7.3, 8.5, 9.3], "optB88-vdW": [0.44, 0.44, 9.9, 10.6, 11.1], "RPBE": [0.28, 0.28, 11.6, 12.0, 12.3], "log10_prefactor": 14.5}, {"step": "Ru* → Ru(s)", "reaction_energy_eV": {"rev-vdW-DF2": -1.34, "r²SCAN+rVV10": -1.37, "optB88-vdW": -1.26, "RPBE": -1.24}}]}, {"dose": "O2", "sum": "4/3 CCHC* + 4 O2(g) → 4 CO2(g) + 2/3 H2(g)", "steps": [{"step": "CCHC* → CHC* + C*", "times": "4/3", "rev-vdW-DF2": [-0.33, 0.91, 4.3, 5.9, 7.1], "r²SCAN+rVV10": [-0.47, 0.86, 4.7, 6.3, 7.4], "optB88-vdW": [-0.3, 0.95, 3.9, 5.6, 6.8], "RPBE": [-0.27, 0.96, 3.7, 5.5, 6.7], "bonds_at_the_saddle": "C–C 1.90 Å", "log10_prefactor": 13.9}, {"step": "O2(g) → O2*", "times": "4", "rev-vdW-DF2": [-1.0, 0.0, 5.2, 5.1, 5.1], "r²SCAN+rVV10": [-0.82, 0.0, 5.2, 5.1, 5.1], "optB88-vdW": [-1.02, 0.0, 5.2, 5.1, 5.1], "RPBE": [-0.36, 0.0, 5.2, 5.0, 4.7]}, {"step": "O2* → 2 O*, with no saddle by assumption", "times": "4", "note": "Many starts of O2* fell apart as they relaxed on the learned potential PET-MAD, so the simulation lets it split and rejoin with no saddle, beside any path that has one. DFT didn't test that.", "reaction_energy_eV": {"rev-vdW-DF2": -5.12, "r²SCAN+rVV10": -5.59, "optB88-vdW": -5.11, "RPBE": -4.73}}, {"step": "CHC* + O* → CHCO*", "times": "4/3", "rev-vdW-DF2": [0.84, 2.14, -9.6, -5.6, -2.8], "r²SCAN+rVV10": [0.98, 2.37, -12.0, -7.6, -4.5], "optB88-vdW": [0.85, 2.1, -9.2, -5.3, -2.5], "RPBE": [0.65, 2.05, -8.7, -4.9, -2.2], "bonds_at_the_saddle": "C–O 1.81 Å", "log10_prefactor": 13.2}, {"step": "CHCO* → CO* + CH*", "times": "4/3", "rev-vdW-DF2": [-0.89, 0.36, 10.0, 10.6, 11.1], "r²SCAN+rVV10": [-0.95, 0.43, 9.3, 10.1, 10.6], "optB88-vdW": [-0.99, 0.34, 10.2, 10.8, 11.3], "RPBE": [-1.11, 0.26, 11.1, 11.5, 11.9], "bonds_at_the_saddle": "C–C 1.74 Å", "log10_prefactor": 13.8}, {"step": "CH* → C* + H*", "times": "4/3", "values": "as above"}, {"step": "C* + O* → CO*", "times": "8/3", "rev-vdW-DF2": [0.25, 2.28, -10.4, -6.1, -3.2], "r²SCAN+rVV10": [0.44, 2.51, -12.7, -8.1, -4.8], "optB88-vdW": [0.18, 2.3, -10.6, -6.3, -3.3], "RPBE": [-0.21, 2.21, -9.6, -5.5, -2.6], "bonds_at_the_saddle": "C–O 1.77 Å", "log10_prefactor": 13.9}, {"step": "CO* + O* → CO2*", "times": "4", "rev-vdW-DF2": [1.39, 1.67, -4.9, -1.8, 0.4], "r²SCAN+rVV10": [1.45, 1.85, -6.7, -3.3, -0.9], "optB88-vdW": [1.46, 1.68, -5.0, -1.9, 0.3], "RPBE": [1.5, 1.68, -4.9, -1.8, 0.3], "bonds_at_the_saddle": "O–C 1.69 Å", "log10_prefactor": 12.9}, {"step": "CO2* → CO2(g)", "times": "4", "rev-vdW-DF2": [0.5, 0.5, 10.9, 11.8, 12.4], "r²SCAN+rVV10": [0.74, 0.74, 8.3, 9.7, 10.6], "optB88-vdW": [0.45, 0.45, 11.4, 12.2, 12.8], "RPBE": [-0.37, 0.0, 13.0, 13.1, 13.1], "log10_prefactor": 16.2}, {"step": "2 H* → H2*, with no saddle by assumption", "times": "2/3", "values": "as above"}, {"step": "H2* → H2(g)", "times": "2/3", "values": "as above"}]}]}, "competing_reactions": {"fastest_steps_of_each_reactant_and_ligand": {"Ru(CH2CHCHCH2)(CO)3*": [{"step": "Ru(CH2CHCHCH2)(CO)3* → Ru(CH2CHCHCH)(CO)3* + H*", "values": "as above"}, {"step": "Ru(CH2CHCHCH2)(CO)3* → Ru(CO)3* + CH2CHCHCH2*", "rev-vdW-DF2": [-0.12, 0.32, 9.9, 10.5, 10.9], "r²SCAN+rVV10": [-0.14, 0.38, 9.2, 10.0, 10.5], "optB88-vdW": [-0.05, 0.28, 10.3, 10.8, 11.2], "RPBE": [-0.18, 0.3, 10.1, 10.6, 11.0], "bonds_at_the_saddle": "Ru–C 2.33 Å", "log10_prefactor": 13.3}, {"step": "Ru(CH2CHCHCH2)(CO)3* → Ru(CH2CHCHCH2)(CO)2* + CO*", "rev-vdW-DF2": [0.14, 0.7, 6.7, 8.0, 8.9], "r²SCAN+rVV10": [0.19, 0.76, 6.1, 7.5, 8.5], "optB88-vdW": [0.03, 0.7, 6.7, 8.0, 8.9], "RPBE": [-0.37, 0.67, 7.0, 8.2, 9.1], "bonds_at_the_saddle": "Ru–C 2.83 Å", "log10_prefactor": 14.2}, {"step": "Ru(CH2CHCHCH2)(CO)3* → Ru(CH2CHCHCH2)(CO)3(g)", "rev-vdW-DF2": [4.23, 4.23, -26.1, -18.2, -12.6], "r²SCAN+rVV10": [4.88, 4.88, -33.1, -23.9, -17.5], "optB88-vdW": [4.0, 4.0, -23.8, -16.2, -10.9], "RPBE": [1.61, 1.61, 1.8, 4.8, 7.0], "log10_prefactor": 19.0}], "O2*": [{"step": "O2* → 2 O*", "note": "Its lowest proposed path had no saddle. Any further barrier is the height of a pose on that path over the lowest one.", "rev-vdW-DF2": [-5.12, 0.0, 13.0, 13.1, 13.1], "r²SCAN+rVV10": [-5.59, 0.0, 13.0, 13.1, 13.1], "optB88-vdW": [-5.11, 0.0, 13.0, 13.1, 13.1], "RPBE": [-4.73, 0.0, 13.0, 13.1, 13.1], "log10_prefactor": 13.1}, {"step": "O2* → O2(g)", "rev-vdW-DF2": [1.0, 1.0, 5.8, 7.5, 8.7], "r²SCAN+rVV10": [0.82, 0.82, 7.7, 9.1, 10.1], "optB88-vdW": [1.02, 1.02, 5.5, 7.3, 8.5], "RPBE": [0.36, 0.36, 12.6, 13.1, 13.1], "log10_prefactor": 16.3}], "CH3OH*": [{"step": "CH3OH* → CH3OH(g)", "rev-vdW-DF2": [0.76, 0.76, 8.6, 9.8, 10.7], "r²SCAN+rVV10": [0.92, 0.92, 6.9, 8.5, 9.5], "optB88-vdW": [0.78, 0.78, 8.4, 9.6, 10.5], "RPBE": [0.12, 0.12, 13.0, 13.1, 13.1], "log10_prefactor": 16.5}, {"step": "CH3OH* → CH3O* + H*", "rev-vdW-DF2": [-0.69, 0.74, 7.1, 8.1, 8.8], "r²SCAN+rVV10": [-0.77, 0.8, 6.4, 7.5, 8.3], "optB88-vdW": [-0.65, 0.78, 6.6, 7.7, 8.5], "RPBE": [-0.46, 0.84, 6.0, 7.2, 8.0], "bonds_at_the_saddle": "O–H 1.43 Å", "log10_prefactor": 14.6}, {"step": "CH3OH* → CH2OH* + H*", "rev-vdW-DF2": [-0.25, 0.66, 6.6, 7.5, 8.2], "r²SCAN+rVV10": [-0.35, 0.64, 6.7, 7.6, 8.3], "optB88-vdW": [-0.1, 0.77, 5.3, 6.5, 7.3], "RPBE": [0.07, 0.88, 4.2, 5.5, 6.5], "bonds_at_the_saddle": "C–H 1.50 Å", "log10_prefactor": 13.3}], "CH2CHCHCH2*": [{"step": "CH2CHCHCH2* → CH2CHCHCH* + H*", "rev-vdW-DF2": [-0.31, 0.34, 10.3, 10.8, 11.1], "r²SCAN+rVV10": [-0.34, 0.34, 10.3, 10.7, 11.1], "optB88-vdW": [-0.27, 0.37, 9.9, 10.5, 10.9], "RPBE": [-0.28, 0.36, 10.0, 10.6, 11.0], "bonds_at_the_saddle": "C–H 1.56 Å", "log10_prefactor": 13.7}, {"step": "CH2CHCHCH2* + O* → CH2CHCHCH* + OH*", "rev-vdW-DF2": [0.42, 1.46, -1.2, 1.4, 3.1], "r²SCAN+rVV10": [0.47, 1.56, -2.3, 0.5, 2.4], "optB88-vdW": [0.43, 1.49, -1.5, 1.1, 2.9], "RPBE": [0.39, 1.46, -1.2, 1.4, 3.2], "bonds_at_the_saddle": "C–H 1.49 Å, H–O 1.27 Å", "log10_prefactor": 14.2}, {"step": "CH2CHCHCH2* → CH2CHCHCH2(g)", "rev-vdW-DF2": [2.5, 2.5, -8.7, -4.0, -0.8], "r²SCAN+rVV10": [2.91, 2.91, -13.0, -7.6, -3.8], "optB88-vdW": [2.27, 2.27, -6.2, -2.0, 1.0], "RPBE": [1.01, 1.01, 7.2, 9.1, 10.4], "log10_prefactor": 18.0}], "CO*": [{"step": "CO* → CO(g)", "values": "as above"}, {"step": "CO* → C* + O*", "rev-vdW-DF2": [-0.25, 2.03, -8.7, -5.1, -2.5], "r²SCAN+rVV10": [-0.44, 2.07, -9.1, -5.4, -2.8], "optB88-vdW": [-0.18, 2.13, -9.8, -5.9, -3.2], "RPBE": [0.21, 2.42, -12.9, -8.5, -5.4], "bonds_at_the_saddle": "C–O 1.77 Å", "log10_prefactor": 12.8}]}, "the_precursor_alone": {"about": "One dose and purge of the precursor on the clean face at 400 °C, in rev-vdW-DF2's simulation.", "gases_given_off_less_taken_up_per_nm2": {"CO(g)": 12, "H2(g)": 9.3, "Ru(CH2CHCHCH2)(CO)3(g)": -4.0, "CH2CHCHCH2(g)": 0.0082}, "left_on_each_nm2": {"CCHC*": 5.3}, "one_of_its_routes": "Ru(CH2CHCHCH2)(CO)3(g) → Ru(s) + 4/3 CCHC* + 3 CO(g) + 7/3 H2(g)", "steps": [{"step": "Ru(CH2CHCHCH2)(CO)3(g) → Ru(CH2CHCHCH2)(CO)3*", "values": "as above"}, {"step": "Ru(CH2CHCHCH2)(CO)3* → Ru(CH2CHCHCH)(CO)3* + H*", "values": "as above"}, {"step": "Ru(CH2CHCHCH)(CO)3* → Ru(CO)3* + CH2CHCHCH*", "values": "as above"}, {"step": "Ru(CO)3* → Ru(CO)2* + CO*", "values": "as above"}, {"step": "CH2CHCHCH* → CHCHCHCH* + H*", "values": "as above"}, {"step": "Ru(CO)2* → Ru(CO)* + CO*", "values": "as above"}, {"step": "CHCHCHCH* → CHCHCHC* + H*", "values": "as above"}, {"step": "CHCHCHC* → CHCHC* + CH*", "values": "as above"}, {"step": "CHCHC* → CCHC* + H*", "values": "as above"}, {"step": "Ru(CO)* → Ru* + CO*", "values": "as above"}, {"step": "CO* → CO(g)", "times": "3", "values": "as above"}, {"step": "CH* → C* + H*", "times": "1/3", "values": "as above"}, {"step": "2 CH* → C2H2*", "times": "1/3", "values": "as above"}, {"step": "C2H2* → CHC* + H*", "times": "1/3", "values": "as above"}, {"step": "CHC* + C* → CCHC*", "times": "1/3", "values": "as above"}, {"step": "2 H* → H2*, with no saddle by assumption", "times": "7/3", "values": "as above"}, {"step": "H2* → H2(g)", "times": "7/3", "values": "as above"}, {"step": "Ru* → Ru(s)", "values": "as above"}]}, "by_thermodynamics": {"about": "Each reactant's most favourable overall reaction by itself or with the film, whatever its rate, among the calculated solids and this network's gases, by rev-vdW-DF2's free energy at 300 °C.", "Ru(CH2CHCHCH2)(CO)3": {"reaction": "Ru(CH2CHCHCH2)(CO)3(g) → Ru(s) + 4 C(s) + 3/2 CO2(g) + 3/2 CH4(g)", "electronic energy, and free energy at 200, 300 and 400 °C with each gas at 1 bar, in eV": {"rev-vdW-DF2": [-3.34, -4.27, -4.46, -4.63], "r²SCAN+rVV10": [-3.41, -4.34, -4.52, -4.7], "optB88-vdW": [-3.26, -4.19, -4.38, -4.55], "RPBE": [-2.63, -3.57, -3.75, -3.92]}, "agreement": "The functionals agree on the sign at 300 °C, where they differ by up to 0.77 eV, or 18% of its mean size."}, "O2": {"reaction": "Ru(s) + O2(g) → RuO2(s)", "electronic energy, and free energy at 200, 300 and 400 °C with each gas at 1 bar, in eV": {"rev-vdW-DF2": [-3.52, -2.56, -2.37, -2.18], "r²SCAN+rVV10": [-3.73, -2.77, -2.58, -2.4], "optB88-vdW": [-3.79, -2.83, -2.64, -2.45], "RPBE": [-2.5, -1.54, -1.35, -1.16]}, "agreement": "The functionals agree on the sign at 300 °C, where they differ by up to 1.29 eV, or 58% of its mean size."}, "CH3OH": {"reaction": "CH3OH(g) → 1/4 CO2(g) + 3/4 CH4(g) + 1/2 H2O(g)", "electronic energy, and free energy at 200, 300 and 400 °C with each gas at 1 bar, in eV": {"rev-vdW-DF2": [-0.68, -0.99, -1.04, -1.09], "r²SCAN+rVV10": [-0.7, -1.01, -1.06, -1.11], "optB88-vdW": [-0.68, -0.99, -1.04, -1.1], "RPBE": [-0.78, -1.09, -1.15, -1.2]}, "agreement": "The functionals agree on the sign at 300 °C, where they differ by up to 0.11 eV, or 10% of its mean size."}}, "decomposition_in_the_gas": {"method": "Single points in Gaussian bases in our DFT code, on PBE0-D3(BJ) structures, for the single steps that a search with the learned potential OrbMol-v2 found likeliest. Saddles have transition-state theory's rates, and bonds that break without one a ceiling, from rejoining at every collision. The rates are for 10 Pa of the vapour in 100 Pa of N2, and are forward ones alone, so less is lost where the products rejoin. Surfaces, chains and routes of several steps aren't counted, and can be far faster. Against 5 measured rates of silanes' and aluminium alkyls' eliminations at high pressure, the rates were off by a mean factor of 18.1 in ωB97M-V, 19.8 in PBE0-D3(BJ) and 86.0 in r²SCAN-D4. As free-energy barriers, in ωB97M-V, 8 differences between them of over 0.2 eV (0.68 on average) were 29% off, and 100% had the right sign. So ωB97M-V missed our pass mark (tenfold, with differences under 50% off and 85% right in sign). No transition metal's rate was checked, nor the slowing at low pressure. These rates aren't in the simulation.", "Ru(CH2CHCHCH2)(CO)3": {"fastest_at_400_°C": "Ru(CH2CHCHCH2)(CO)3 → Ru(CH2CHCHCH2)(CO)2 + CO", "log10 of a ceiling on the calculated channels' forward rate per second at 200, 300 and 400 °C": {"ωB97M-V": [0.9, 3.8, 5.4], "PBE0-D3(BJ)": [-1.2, 2.2, 4.4], "r²SCAN-D4": [-1.7, 1.8, 4.2], "ωB97M(2)": [-0.8, 2.5, 4.7], "CCSD(T)": [0.4, 3.5, 5.2]}}, "O2": {"fastest_at_400_°C": "O2 → 2 O", "log10 of a ceiling on the calculated channels' forward rate per second at 200, 300 and 400 °C": {"ωB97M-V": [-48.3, -38.7, -32.0], "PBE0-D3(BJ)": [-49.1, -39.4, -32.5], "r²SCAN-D4": [-51.4, -41.2, -34.1], "ωB97M(2)": [-47.9, -38.4, -31.7], "CCSD(T)": [-45.8, -36.6, -30.2]}}, "CH3OH": {"fastest_at_400_°C": "CH3OH → CH3 + OH", "log10 of a ceiling on the calculated channels' forward rate per second at 200, 300 and 400 °C": {"ωB97M-V": [-27.2, -20.1, -15.0], "PBE0-D3(BJ)": [-26.3, -19.3, -14.4], "r²SCAN-D4": [-24.5, -17.9, -13.2], "ωB97M(2)": [-27.5, -20.3, -15.2], "CCSD(T)": [-26.8, -19.7, -14.8]}}}}, "simulated_growth": {"about": "Simulated every 25 °C. Growth is the metal's atoms a nm² in the last cycle, and counts from 0.15. It's unlimited, as in chemical vapour deposition, if it's over 30 or if a dose of the precursor by itself still deposits over a quarter as much after 200 to 1,900 s of it, on the shared steps, which lack any traps or routes that this cycle's add. That deposit may then still be changing, by tenfold or more. What one reactant deposits otherwise is named at about that share, and etching is a net loss of the metal. Such rates assume an endless supply of gas. Self-limited growth needn't be saturated, since the cycle may clear the residues that stop a reactant by itself. A window is where growth is self-limited, the metal's share of the deposit is within 9 at.% of the film's, the precursor doesn't go on depositing with its residues, and no foreign solid is named. One is named only if it's favoured at the end of every dose (in unlimited growth, of the precursor's), among the elements and the incomplete set of compounds, nearly all binary, that were calculated. The face also has to hold over one atom a nm² of each of its foreign elements, even if only in whole ligands, so a solid may be favoured within a window too. Of several, the one that gains most for each of its atoms is named, though another may be more stable. All four functionals put every checked deposition from a halide, a carbonyl or RuO4 too far uphill, by about half of its enthalpy's mean size, so a lack of growth, or etching, may be false even where they agree.", "doubt": "As the precursor lands, a ligand already lets go of much of its hold on the metal, so its binding includes that, and its first barriers aren't those of the whole molecule. Whether a search finds such a form is partly chance, and can make similar precursors' binding differ by over 2 eV. The precursor's carbon has no sink in the model's main runs, so any that stays shuts the face, and limits the growth by assumption. A lack of deposition by the precursor alone, or a window's upper end, is therefore no sign that it's stable. In the other limit, if its carbon can also become graphite with no barrier, which may be too easy, the precursor alone first goes on depositing at 250 °C in rev-vdW-DF2. Only bare C atoms and chains become graphite, so any other fragments can jam the face, and delay that by over 100 K. RuO2 leaves as fast as its vapour pressure in the model allows at 500 °C in RPBE. That rate is an upper bound, and the pressure can be several powers of ten off, so any etching, onset or end of growth there is unsure. Whether rev-vdW-DF2 has a window rests on which adsorbates are assumed to crowd each other.", "rev-vdW-DF2": {"outcomes": {"50 °C": "no growth of Ru, with solid C favoured", "75 °C": "no growth of Ru, with solid RuO2 favoured", "100 to 650 °C": "self-limited growth"}, "°C": [100, 150, 200, 250, 300, 350, 400], "Ru in a cycle": [0.68, 3.4, 3.8, 4.0, 3.7, 2.9, 2.7], "Ru from the precursor alone, with no sink for its carbon": [0, 0, 0, 0, 0, 0, 0], "Ru from the precursor alone, if its residues can form solids, and its carbon graphite, with no barrier": [0.025, 0, 0, 5.3, 5.7, 14, 120], "earlier_cycles_that_did_grow_where_the_last_doesn't,_if_ten_or_more": {"75 °C": 16}, "C left in broken ligands by its first dose": [8.1, 15, 16, 16, 16, 16, 16], "at_75_°C_where_the_cycles_give_no_growth": {"left_on_each_nm2": {"O*": 16, "CCHC*": 4.2, "H*": 1.1, "RuO(CH2CHCHCH2)*": 0.44}, "most_limiting_step": "None was confirmed. Making CH3CO* → CO* + CH3* ten times faster both ways raises the growth a few cycles later from 1.3e-08 to 3.6e-08, the most of 1 tried that pile up no residue, but that gain fades. Over the last 20 of 200 more cycles the mean growth is 4.9e-09 with that haste, and 4.6e-09 without. No other step was followed so long."}}, "r²SCAN+rVV10": {"outcomes": {"50 to 75 °C": "no growth of Ru, with solid RuO2 favoured", "100 to 650 °C": "self-limited growth"}, "°C": [100, 150, 200, 250, 300, 350, 400], "Ru in a cycle": [0.43, 1.9, 3.7, 4.0, 3.9, 3.4, 2.4], "Ru from the precursor alone, with no sink for its carbon": [0.024, 0, 0, 0, 0, 0, 0], "Ru from the precursor alone, if its residues can form solids, and its carbon graphite, with no barrier": [0.024, 0, 0, 5.3, 5.4, 7.7, 42], "C left in broken ligands by its first dose": [7.7, 11, 16, 16, 16, 16, 16], "at_75_°C_where_the_cycles_give_no_growth": {"left_on_each_nm2": {"O*": 16, "H*": 6.3, "CCHC*": 3.1, "CHCHC*": 1.4}, "most_limiting_step": "The face is still slowly filling with O, of which the doses remove less than they bring."}}, "optB88-vdW": {"outcomes": {"50 to 75 °C": "no growth of Ru, with solid C favoured", "100 to 175 °C": "no growth of Ru, with solid RuO2 favoured", "200 °C": "self-limited growth, with solid C favoured", "225 to 600 °C": "self-limited growth", "625 °C": "self-limited growth; the precursor by itself deposits more if its residues can form RuC (which is unstable to its elements at 300 °C, and so stands for an impure film)", "650 °C": "unlimited growth, with solid C favoured; the precursor by itself deposits more if its residues can form RuC (which is unstable to its elements at 300 °C, and so stands for an impure film)"}, "°C": [100, 150, 200, 250, 300, 350, 400], "Ru in a cycle": [0, 0, 0.37, 3.9, 3.7, 3.0, 2.7], "Ru from the precursor alone, with no sink for its carbon": [0, 0, 0, 0, 0, 0, 0], "Ru from the precursor alone, if its residues can form solids, and its carbon graphite, with no barrier": [0, 0.007, 0, 5.1, 5.5, 10, 80], "C left in broken ligands by its first dose": [8.6, 15, 15, 16, 16, 16, 16], "at_175_°C_where_the_cycles_give_no_growth": {"left_on_each_nm2": {"O*": 16, "CCHC*": 5.0, "RuO(CH2CHCHCH2)*": 0.11}, "most_limiting_step": "Ru(CH2CHCHCH2)* → Ru(CH2CHCHCH)* + H*, in the dose and purge of CH3OH. Its barrier on the bare face is 0.40 eV. Made ten times faster both ways, it raises the growth a few cycles later from 4.2e-05 to 0.00029, the most of 1 tried that pile up no residue. Over the last 20 of 200 more cycles the mean growth is 0.00026 with that haste, and 4.4e-05 without."}}, "RPBE": {"outcomes": {"50 to 125 °C": "no growth of Ru, with solid C favoured", "150 to 175 °C": "self-limited growth, with solid C favoured", "200 to 450 °C": "self-limited growth", "475 to 650 °C": "etching"}, "°C": [100, 150, 200, 250, 300, 350, 400], "Ru in a cycle": [0, 0.18, 2.5, 3.8, 4.5, 4.0, 4.4], "Ru from the precursor alone, with no sink for its carbon": [0, 0, 0.007, 0, 0, 0, 0], "Ru from the precursor alone, if its residues can form solids, and its carbon graphite, with no barrier": [0, 0, 1.3, 5.3, 68, 990, 8400], "C left in broken ligands by its first dose": [12, 12, 12, 13, 16, 16, 15], "at_125_°C_where_the_cycles_give_no_growth": {"left_on_each_nm2": {"O*": 15, "CCHCHC*": 2.6, "CCHC*": 0.61}, "most_limiting_step": "CHCHCHC* → CHCHC* + CH*, in the dose and purge of O2. Its barrier on the bare face is 0.84 eV. Made ten times faster both ways, it raises the growth a few cycles later from 0.0024 to 0.13, the most of 1 tried that pile up no residue. Over the last 20 of 200 more cycles the mean growth is 0.11 with that haste, and 0.0019 without."}}, "rev-vdW-DF2, if every adsorbate crowds every other": {"50 to 125 °C": "no growth of Ru, with solid RuO2 favoured", "150 to 300 °C": "no growth of Ru, with solid C favoured", "325 to 350 °C": "no growth of Ru, with solid RuO2 favoured", "375 to 400 °C": "self-limited growth, with solid C favoured", "425 °C": "self-limited growth", "450 to 500 °C": "no growth of Ru, with solid RuO2 favoured", "525 to 575 °C": "etching", "600 to 625 °C": "etching; the precursor by itself deposits more if its residues can form RuC (which is unstable to its elements at 300 °C, and so stands for an impure film)", "650 °C": "self-limited growth"}}, "one_simulated_cycle": {"about": "Cycle 3 of rev-vdW-DF2's simulation at 250 °C, on each nm². Only the largest amounts are given.", "doses": [{"dose": "Ru(CH2CHCHCH2)(CO)3", "gases_given_off_less_taken_up": {"CO(g)": 18, "H2(g)": 9.2, "Ru(CH2CHCHCH2)(CO)3(g)": -4.0}, "left_after_its_purge": {"CCHC*": 5.2, "O*": 3.9, "CH*": 0.075}}, {"dose": "O2", "gases_given_off_less_taken_up": {"O2(g)": -22, "CO2(g)": 16, "H2(g)": 2.6, "H2O(g)": 0.098}, "left_after_its_purge": {"O*": 16}}, {"dose": "CH3OH", "gases_given_off_less_taken_up": {"H2(g)": 93, "CH3OH(g)": -47, "CO(g)": 29, "CO2(g)": 12, "H2O(g)": 0.019}, "left_after_its_purge": {"CO*": 5.9, "O*": 3.9, "C*": 0.1}}]}, "simulated_window_up_to_400_°C": {"rev-vdW-DF2": "100 to 400 °C", "r²SCAN+rVV10": "100 to 400 °C", "optB88-vdW": "225 to 400 °C", "RPBE": "200 to 400 °C", "agreement": "All have one, and share 225 to 400 °C.", "rev-vdW-DF2, if every adsorbate crowds every other": "none", "what the precursor's own deposition leaves of each window if its carbon can also become graphite with no barrier": {"rev-vdW-DF2": "100 to 225 °C", "r²SCAN+rVV10": "100 to 225 °C", "optB88-vdW": "225 °C", "RPBE": "none"}, "caveat": "Within rev-vdW-DF2's window, a long dose of the precursor by itself favours solid C. It might go on decomposing on that solid, which the model can't show, so a real window may end far lower.", "solids_within_a_cycle": "At 250 °C rev-vdW-DF2 favours solid C after Ru(CH2CHCHCH2)(CO)3, by 0.99 eV an atom; and RuO2 after O2, by 0.72 eV an atom; and C after CH3OH, by 0.32 eV an atom. The model keeps such atoms on top, for another dose to remove, so a real film may be less pure, or that solid.", "self-limited growth, without the window's other conditions": {"rev-vdW-DF2": "100 to 400 °C", "r²SCAN+rVV10": "100 to 400 °C", "optB88-vdW": "200 to 400 °C", "RPBE": "150 to 400 °C"}}}